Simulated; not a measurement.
{"formula": "Ni(UO2)2(AsO4)2·12H2O", "space_group": "P-1", "property": "electric field gradients and quadrupole couplings", "method": {"name": "r²SCAN+U+rVV10 (U = 2.4 eV on Ni)", "program": "our DFT code", "known_error": "In our tests on 74 crystals, none a known magnet or with a U, 83 quadrupole couplings lay typically 10% from the measured ones, but small ones can be far off, and in four salts with nearly degenerate d orbitals Fe's Mössbauer splittings were mostly 1.6 to 3 times too large."}, "notes": ["The gradients are for atoms at rest. Vzz is the tensor's principal value of largest size. A coupling is the size of eQVzz/h, for the isotope's tabulated quadrupole moment Q (Stone, IAEA, INDC(NDS)-0833, 2021). A site's number counts its element's sites in the structure's order.", "Spin–orbit coupling is left out, which can move the gradients at and beside U. In our tests it moved some heavy elements' by next to nothing, and Bi's in Bi₂Se₃ by over half.", "The gradient at Ni is less sure than the known error says. In our repeats of gradients over 0.3 × 10²¹ V/m² that passed our other checks, our DFT code's and VASP's sizes differed by over a quarter at 17 of 48 sites of Ni and 12 of 44 of Ir, against 4% of all others.", "The gradients are those of the magnetic state, whose order, uneven filling of the orbitals or slight distortion can give a site a gradient or an asymmetry that the structure's symmetry forbids. Where it makes a site's atoms differ, the largest is given. An NQR line leaves out the hyperfine field of that order, which would split it.", "Our tests had no ²H. Where water or a CH₃, NH₃ or NH₄ group turns, a measured coupling is an average, and can be far smaller.", "The remaining notes are on the crystal's structure and ground state.", "In our tests on oxides of divalent Mn or Ni, the gap in r²SCAN with a U was mostly too narrow, by up to 1.8 eV.", "With spin–orbit coupling a gap in r²SCAN+U+rVV10 is usually too narrow, so it needn't be nearer the real one than the gap without.", "r²SCAN+U+rVV10 can choose the wrong magnetic order, or give one to a crystal that really has none."], "caution": "Some of these results are doubtful; see the notes after them.", "values": {"sites": {"Ni": {"Vzz_1e21_V_per_m2": 1.55, "asymmetry": 0.79, "isotope": "61Ni", "quadrupole_coupling_size_MHz": 6.07, "highest_NQR_line_MHz": 3.34}, "U": {"Vzz_1e21_V_per_m2": null}, "H1": {"Vzz_1e21_V_per_m2": 3.35, "asymmetry": 0.15, "isotope": "2H", "quadrupole_coupling_size_MHz": 0.232, "highest_NQR_line_MHz": 0.182}, "H2": {"Vzz_1e21_V_per_m2": 3.71, "asymmetry": 0.13, "isotope": "2H", "quadrupole_coupling_size_MHz": 0.256, "highest_NQR_line_MHz": 0.201}, "H3": {"Vzz_1e21_V_per_m2": 3.45, "asymmetry": 0.11, "isotope": "2H", "quadrupole_coupling_size_MHz": 0.238, "highest_NQR_line_MHz": 0.185}, "H4": {"Vzz_1e21_V_per_m2": 3.86, "asymmetry": 0.1, "isotope": "2H", "quadrupole_coupling_size_MHz": 0.267, "highest_NQR_line_MHz": 0.207}, "H5": {"Vzz_1e21_V_per_m2": 3.71, "asymmetry": 0.11, "isotope": "2H", "quadrupole_coupling_size_MHz": 0.257, "highest_NQR_line_MHz": 0.199}, "H6": {"Vzz_1e21_V_per_m2": 2.98, "asymmetry": 0.09, "isotope": "2H", "quadrupole_coupling_size_MHz": 0.206, "highest_NQR_line_MHz": 0.159}, "H7": {"Vzz_1e21_V_per_m2": 3.13, "asymmetry": 0.1, "isotope": "2H", "quadrupole_coupling_size_MHz": 0.217, "highest_NQR_line_MHz": 0.168}, "H8": {"Vzz_1e21_V_per_m2": 3.15, "asymmetry": 0.13, "isotope": "2H", "quadrupole_coupling_size_MHz": 0.218, "highest_NQR_line_MHz": 0.17}, "H9": {"Vzz_1e21_V_per_m2": 3.81, "asymmetry": 0.1, "isotope": "2H", "quadrupole_coupling_size_MHz": 0.264, "highest_NQR_line_MHz": 0.204}, "H10": {"Vzz_1e21_V_per_m2": 3.16, "asymmetry": 0.13, "isotope": "2H", "quadrupole_coupling_size_MHz": 0.218, "highest_NQR_line_MHz": 0.171}, "H11": {"Vzz_1e21_V_per_m2": 3.65, "asymmetry": 0.09, "isotope": "2H", "quadrupole_coupling_size_MHz": 0.253, "highest_NQR_line_MHz": 0.195}, "H12": {"Vzz_1e21_V_per_m2": 3.07, "asymmetry": 0.13, "isotope": "2H", "quadrupole_coupling_size_MHz": 0.212, "highest_NQR_line_MHz": 0.166}, "As": {"Vzz_1e21_V_per_m2": 0.8, "asymmetry": 0.41, "Vzz_axis": "towards a neighbouring O", "isotope": "75As", "quadrupole_coupling_size_MHz": 6.02, "highest_NQR_line_MHz": 3.1}, "O1": {"Vzz_1e21_V_per_m2": -14.9, "asymmetry": 0.63, "isotope": "17O", "quadrupole_coupling_size_MHz": 9.21, "highest_NQR_line_MHz": 2.59}, "O2": {"Vzz_1e21_V_per_m2": 12.0, "asymmetry": 0.17, "isotope": "17O", "quadrupole_coupling_size_MHz": 7.43, "highest_NQR_line_MHz": 2.22}, "O3": {"Vzz_1e21_V_per_m2": 1.44, "asymmetry": 0.11, "isotope": "17O", "quadrupole_coupling_size_MHz": 0.89, "highest_NQR_line_MHz": 0.266}, "O4": {"Vzz_1e21_V_per_m2": -10.5, "asymmetry": 0.93, "isotope": "17O", "quadrupole_coupling_size_MHz": 6.47, "highest_NQR_line_MHz": 1.73}, "O5": {"Vzz_1e21_V_per_m2": 12.2, "asymmetry": 0.17, "isotope": "17O", "quadrupole_coupling_size_MHz": 7.56, "highest_NQR_line_MHz": 2.26}, "O6": {"Vzz_1e21_V_per_m2": -13.0, "asymmetry": 0.86, "isotope": "17O", "quadrupole_coupling_size_MHz": 8.06, "highest_NQR_line_MHz": 2.18}, "O7": {"Vzz_1e21_V_per_m2": -12.5, "asymmetry": 0.74, "isotope": "17O", "quadrupole_coupling_size_MHz": 7.72, "highest_NQR_line_MHz": 2.13}, "O8": {"Vzz_1e21_V_per_m2": 12.3, "asymmetry": 0.2, "isotope": "17O", "quadrupole_coupling_size_MHz": 7.6, "highest_NQR_line_MHz": 2.26}, "O9": {"Vzz_1e21_V_per_m2": 0.46, "asymmetry": 0.13, "isotope": "17O", "quadrupole_coupling_size_MHz": 0.283, "highest_NQR_line_MHz": 0.085}, "O10": {"Vzz_1e21_V_per_m2": -12.3, "asymmetry": 0.87, "isotope": "17O", "quadrupole_coupling_size_MHz": 7.6, "highest_NQR_line_MHz": 2.05}, "O11": {"Vzz_1e21_V_per_m2": -12.5, "asymmetry": 0.89, "isotope": "17O", "quadrupole_coupling_size_MHz": 7.76, "highest_NQR_line_MHz": 2.09}, "O12": {"Vzz_1e21_V_per_m2": 12.2, "asymmetry": 0.2, "isotope": "17O", "quadrupole_coupling_size_MHz": 7.57, "highest_NQR_line_MHz": 2.25}}}, "structure": {"cell": {"a": 7.046, "b": 7.05, "c": 11.045, "alpha": 82.41, "beta": 81.6, "gamma": 89.02}, "sites": [["Ni", "1a", 0, 0, 0], ["U", "2i", 0.2296, 0.7284, 0.5813], ["H", "2i", 0.0705, 0.7422, 0.1822], ["H", "2i", 0.0574, 0.1061, 0.7472], ["H", "2i", 0.1754, 0.4521, 0.2682], ["H", "2i", 0.1886, 0.4449, 0.1278], ["H", "2i", 0.183, 0.7415, 0.8981], ["H", "2i", 0.272, 0.1448, 0.0944], ["H", "2i", 0.2697, 0.2524, 0.9608], ["H", "2i", 0.346, 0.8717, 0.9123], ["H", "2i", 0.3831, 0.3446, 0.7535], ["H", "2i", 0.4433, 0.6198, 0.1769], ["H", "2i", 0.4342, 0.0994, 0.2619], ["H", "2i", 0.4659, 0.9187, 0.1907], ["As", "2i", 0.2563, 0.2451, 0.5025], ["O", "2i", 0.0184, 0.15, 0.827], ["O", "2i", 0.0897, 0.3267, 0.4132], ["O", "2i", 0.1832, 0.6847, 0.7468], ["O", "2i", 0.1852, 0.2075, 0.0384], ["O", "2i", 0.1751, 0.0458, 0.5962], ["O", "2i", 0.2151, 0.5271, 0.1875], ["O", "2i", 0.2226, 0.8191, 0.9568], ["O", "2i", 0.2983, 0.4095, 0.593], ["O", "2i", 0.2701, 0.7676, 0.4164], ["O", "2i", 0.4415, 0.0581, 0.1804], ["O", "2i", 0.4398, 0.303, 0.8278], ["O", "2i", 0.4563, 0.2042, 0.4057]], "relaxed_in": "r²SCAN+U+rVV10 (U = 2.4 eV on Ni)", "starting_structure": "a calculated one from the Materials Project"}, "ground_state": {"method": "r²SCAN+U+rVV10", "program": "our DFT code", "energy_above_hull_meV_per_atom": 0, "magnetic_order": "ferromagnetic", "kind_of_order_is_decided_in_this_method": false}, "notes_on_the_results": {"notes": ["In 10²¹ V/m², Vzz comes out as +82.3 (asymmetry 0.09) at U. That isn't given as a value, since the f shell may be partly filled, and this calculation can't be relied on for which of its orbitals are filled.", "By Löwdin's projections, As's p orbital along the axis of Vzz holds 0.66 electrons, and the two across it 0.66 each on average. These counts move charge from anions to cations, so they compare only between sites with like neighbours, and to about 0.03 electron. In our tests an imbalance of under 0.2 electron followed the gradient poorly.", "Where the asymmetry is near 1, Vzz's sign and axis say little.", "The remaining notes are on the crystal's structure and ground state.", "The magnetic order is undecided, since the lowest states are too close to rank with confidence. The spins lie 7.0 Å or more apart and hardly couple, so they would be paramagnetic at all but the lowest temperatures."]}, "run_times": {"this_property": ["Our DFT code, r²SCAN+U+rVV10 single point with electric field gradients (53 atoms, 90 k-points, spin-polarised): 2.0 min on 16 vCPUs (AMD EPYC).", "Our DFT code, r²SCAN+U+rVV10 single point (53 atoms, 90 k-points, spin-polarised): 2.5 min on 16 vCPUs (AMD EPYC).", "Together these used 71 vCPU-minutes."]}}